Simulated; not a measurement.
{"material": "amorphous Ge₀.₈Al₀.₂O₁.₉ on GaN", "family": "amorphous insulators on GaN and silicon carbide", "design": {"channel": "GaN", "host": "Ge", "guest": "Al", "share": 0.2, "nitrogen": 0}, "what": "one periodic stack of amorphous Ge₀.₈Al₀.₂O₁.₉ and GaN(0001), with two interfaces", "formula": "Al8Ga120Ge32H18N120O85", "method": "Quenched from the melt with the learned potential PET-MAD, and partly relaxed in r²SCAN with the channel's inner planes held. The barriers use this stack's line-up, HSE06 edges for the channel, and dielectric-dependent PBE0 edges for the vibrating glass. The channel is two mirrored halves, whose backs are capped with hydrogen and face each other across a gap.", "check_against_measurements": {"summary": "Barriers for holes were compared with 18 photoemission values from three groups, mostly of simple oxides on GaN. A change of insulator within one group's values was 0.63 eV off, against 1.03 eV for predicting no change, but among the metal oxides alone it was hardly better than predicting no change. Barriers for electrons failed the same check (1.6 eV off, no better than no change), and oxynitrides, the interface's own dipole and the other properties are unchecked.", "properties": {"barrier for holes": {"bar": "missed, with an error in a change of 0.63 eV, where 0.5 was allowed and predicting no change gives 1.03", "least_change_taken_as_resolved": "0.65 eV"}}, "failed": {"barrier for electrons": "an error in a change of 1.63 eV, against a bar of 0.50 and 1.60 for predicting no change"}}, "known_limit": "Against 12 measured cases on GaN and SiC, ten of this method's conduction edges were within about 0.8 eV, as often high as low. MgO's was about 3 eV too low, and that of an oxide of Al and Ti 1.5 eV too high. So a change in the barrier for electrons between insulators was no better than predicting none.", "caveats": ["By our own rule, a cell is partly crystallised if its cations' strongest Bragg peak is over half a perfect crystal's. Glassy ones have 0.15 to 0.4 of it, and some lie between.", "The hybrid's gaps of these glasses can miss those of real films by about 2 eV either way. Silica's is 9.9 eV against a measured 8.9 (Afanas'ev and Stesmans, 2000), and MgO's barriers on GaN are 2.3 eV for holes and 0.1 for electrons, against a measured 1.2 and 2.8 (Supardan and colleagues, 2019)."], "quench_ps": 13.8, "partly_crystallised": false, "strongest_bragg_peak_of_the_cations": 0.195, "barriers_ev": {"electrons": 1.226, "holes": 2.179}, "r2scan_gap_at_one_k_point_ev": 2.38, "largest_force_left_ev_angstrom": 0.068, "structure_from_learned_potential": {"lattice_angstrom": [[9.567, 5.524, 0.0], [-9.567, 5.524, 0.0], [0.0, 0.0, 47.046]], "sites_fractional": [["Ga", 0.997, 0.4969, 0.5976], ["Ga", 0.1629, 0.8336, 0.5951], ["Ga", 0.0073, 0.0069, 0.5943], ["Ga", 0.1675, 0.333, 0.5928], ["Ga", 0.3338, 0.6692, 0.5937], ["Ga", 0.3401, 0.173, 0.5935], ["Ga", 0.5023, 0.5013, 0.5996], ["Ga", 0.6702, 0.8401, 0.5962], ["Ga", 0.4944, 0.9981, 0.5996], ["Ga", 0.671, 0.3511, 0.5963], ["Ga", 0.831, 0.6683, 0.5996], ["Ga", 0.8375, 0.1715, 0.5991], ["N", 0.1637, 0.6667, 0.5828], ["N", 0.3324, 0.9999, 0.5829], ["N", 0.1713, 0.1702, 0.5802], ["N", 0.3366, 0.5031, 0.5825], ["N", 0.5022, 0.8381, 0.5831], ["N", 0.5036, 0.3416, 0.5812], ["N", 0.6665, 0.6697, 0.5845], ["N", 0.8381, 0.0066, 0.5831], ["N", 0.6647, 0.1717, 0.5869], ["N", 0.8408, 0.5101, 0.5821], ["N", 0.9985, 0.8344, 0.5826], ["N", 0.0007, 0.3347, 0.5823], ["Ga", 0.165, 0.6658, 0.5412], ["Ga", 0.3336, 0.9996, 0.5413], ["Ga", 0.1672, 0.1668, 0.5398], ["Ga", 0.3351, 0.5004, 0.5411], ["Ga", 0.5008, 0.8346, 0.5414], ["Ga", 0.501, 0.3355, 0.5407], ["Ga", 0.6668, 0.6663, 0.5424], ["Ga", 0.8341, 0.0013, 0.5415], ["Ga", 0.6664, 0.1674, 0.543], ["Ga", 0.8348, 0.5022, 0.5414], ["Ga", 0.999, 0.8324, 0.5413], ["Ga", 0.9994, 0.3336, 0.5412], ["N", 0.0, 0.5, 0.5276], ["N", 0.1667, 0.8333, 0.5276], ["N", 0.0, 0.0, 0.5276], ["N", 0.1667, 0.3333, 0.5276], ["N", 0.3333, 0.6667, 0.5276], ["N", 0.3333, 0.1667, 0.5276], ["N", 0.5, 0.5, 0.5276], ["N", 0.6667, 0.8333, 0.5276], ["N", 0.5, 0.0, 0.5276], ["N", 0.6667, 0.3333, 0.5276], ["N", 0.8333, 0.6667, 0.5276], ["N", 0.8333, 0.1667, 0.5276], ["Ga", 0.0, 0.5, 0.486], ["Ga", 0.1667, 0.8333, 0.486], ["Ga", 0.0, 0.0, 0.486], ["Ga", 0.1667, 0.3333, 0.486], ["Ga", 0.3333, 0.6667, 0.486], ["Ga", 0.3333, 0.1667, 0.486], ["Ga", 0.5, 0.5, 0.486], ["Ga", 0.6667, 0.8333, 0.486], ["Ga", 0.5, 0.0, 0.486], ["Ga", 0.6667, 0.3333, 0.486], ["Ga", 0.8333, 0.6667, 0.486], ["Ga", 0.8333, 0.1667, 0.486], ["N", 0.1667, 0.6667, 0.4724], ["N", 0.3333, 1.0, 0.4724], ["N", 0.1667, 0.1667, 0.4724], ["N", 0.3333, 0.5, 0.4724], ["N", 0.5, 0.8333, 0.4724], ["N", 0.5, 0.3333, 0.4724], ["N", 0.6667, 0.6667, 0.4724], ["N", 0.8333, 1.0, 0.4724], ["N", 0.6667, 0.1667, 0.4724], ["N", 0.8333, 0.5, 0.4724], ["N", 0.0, 0.8333, 0.4724], ["N", 1.0, 0.3333, 0.4724], ["Ga", 0.1667, 0.6667, 0.4308], ["Ga", 0.3333, 1.0, 0.4308], ["Ga", 0.1667, 0.1667, 0.4308], ["Ga", 0.3333, 0.5, 0.4308], ["Ga", 0.5, 0.8333, 0.4308], ["Ga", 0.5, 0.3333, 0.4308], ["Ga", 0.6667, 0.6667, 0.4308], ["Ga", 0.8333, 1.0, 0.4308], ["Ga", 0.6667, 0.1667, 0.4308], ["Ga", 0.8333, 0.5, 0.4308], ["Ga", 0.0, 0.8333, 0.4308], ["Ga", 1.0, 0.3333, 0.4308], ["N", 0.0, 0.5, 0.4172], ["N", 0.1667, 0.8333, 0.4172], ["N", 0.0, 0.0, 0.4172], ["N", 0.1667, 0.3333, 0.4172], ["N", 0.3333, 0.6667, 0.4172], ["N", 0.3333, 0.1667, 0.4172], ["N", 0.5, 0.5, 0.4172], ["N", 0.6667, 0.8333, 0.4172], ["N", 0.5, 0.0, 0.4172], ["N", 0.6667, 0.3333, 0.4172], ["N", 0.8333, 0.6667, 0.4172], ["N", 0.8333, 0.1667, 0.4172], ["Ga", 0.0, 0.5, 0.3756], ["Ga", 0.1667, 0.8333, 0.3756], ["Ga", 0.0, 0.0, 0.3756], ["Ga", 0.1667, 0.3333, 0.3756], ["Ga", 0.3333, 0.6667, 0.3756], ["Ga", 0.3333, 0.1667, 0.3756], ["Ga", 0.5, 0.5, 0.3756], ["Ga", 0.6667, 0.8333, 0.3756], ["Ga", 0.5, 0.0, 0.3756], ["Ga", 0.6667, 0.3333, 0.3756], ["Ga", 0.8333, 0.6667, 0.3756], ["Ga", 0.8333, 0.1667, 0.3756], ["N", 0.1667, 0.6667, 0.362], ["N", 0.3333, 1.0, 0.362], ["N", 0.1667, 0.1667, 0.362], ["N", 0.3333, 0.5, 0.362], ["N", 0.5, 0.8333, 0.362], ["N", 0.5, 0.3333, 0.362], ["N", 0.6667, 0.6667, 0.362], ["N", 0.8333, 1.0, 0.362], ["N", 0.6667, 0.1667, 0.362], ["N", 0.8333, 0.5, 0.362], ["N", 0.0, 0.8333, 0.362], ["N", 1.0, 0.3333, 0.362], ["H", 0.3333, 1.0, 0.3403], ["H", 0.1667, 0.1667, 0.3403], ["H", 0.3333, 0.5, 0.3403], ["H", 0.5, 0.8333, 0.3403], ["H", 0.6667, 0.6667, 0.3403], ["H", 0.6667, 0.1667, 0.3403], ["H", 0.8333, 0.5, 0.3403], ["H", 0.0, 0.8333, 0.3403], ["H", 1.0, 0.3333, 0.3403], ["Ga", 0.9995, 0.4946, 0.0011], ["Ga", 0.1632, 0.8301, 0.0005], ["Ga", 0.9973, 0.9984, 0.0008], ["Ga", 0.1632, 0.3329, 0.0026], ["Ga", 0.3352, 0.667, 0.0012], ["Ga", 0.3308, 0.1672, 0.0005], ["Ga", 0.4985, 0.4966, 0.9981], ["Ga", 0.6644, 0.8282, 0.9977], ["Ga", 0.4979, 0.999, 0.0013], ["Ga", 0.662, 0.3328, 0.9998], ["Ga", 0.8367, 0.6638, 0.9993], ["Ga", 0.8244, 0.1586, 0.0011], ["N", 0.1656, 0.6631, 0.0138], ["N", 0.328, 0.998, 0.0138], ["N", 0.1636, 0.1668, 0.0148], ["N", 0.3313, 0.4994, 0.0138], ["N", 0.5011, 0.8324, 0.0141], ["N", 0.4964, 0.3329, 0.0141], ["N", 0.6683, 0.6625, 0.0123], ["N", 0.8278, 0.9932, 0.0136], ["N", 0.6614, 0.1673, 0.0142], ["N", 0.8341, 0.4963, 0.0135], ["N", 0.9998, 0.8327, 0.014], ["N", 0.9933, 0.3275, 0.014], ["Ga", 0.1668, 0.6664, 0.0553], ["Ga", 0.3325, 1.0, 0.0551], ["Ga", 0.1665, 0.1663, 0.0556], ["Ga", 0.3341, 0.5003, 0.0552], ["Ga", 0.5012, 0.8335, 0.0551], ["Ga", 0.4996, 0.3338, 0.055], ["Ga", 0.667, 0.6662, 0.0541], ["Ga", 0.8321, 0.9982, 0.0549], ["Ga", 0.6658, 0.1673, 0.0553], ["Ga", 0.8331, 0.4996, 0.055], ["Ga", 1.0, 0.8333, 0.0551], ["Ga", 0.9989, 0.3325, 0.0556], ["N", 0.0, 0.5, 0.0688], ["N", 0.1667, 0.8333, 0.0688], ["N", 0.0, 0.0, 0.0688], ["N", 0.1667, 0.3333, 0.0688], ["N", 0.3333, 0.6667, 0.0688], ["N", 0.3333, 0.1667, 0.0688], ["N", 0.5, 0.5, 0.0688], ["N", 0.6667, 0.8333, 0.0688], ["N", 0.5, 0.0, 0.0688], ["N", 0.6667, 0.3333, 0.0688], ["N", 0.8333, 0.6667, 0.0688], ["N", 0.8333, 0.1667, 0.0688], ["Ga", 0.0, 0.5, 0.1104], ["Ga", 0.1667, 0.8333, 0.1104], ["Ga", 0.0, 0.0, 0.1104], ["Ga", 0.1667, 0.3333, 0.1104], ["Ga", 0.3333, 0.6667, 0.1104], ["Ga", 0.3333, 0.1667, 0.1104], ["Ga", 0.5, 0.5, 0.1104], ["Ga", 0.6667, 0.8333, 0.1104], ["Ga", 0.5, 0.0, 0.1104], ["Ga", 0.6667, 0.3333, 0.1104], ["Ga", 0.8333, 0.6667, 0.1104], ["Ga", 0.8333, 0.1667, 0.1104], ["N", 0.1667, 0.6667, 0.124], ["N", 0.3333, 1.0, 0.124], ["N", 0.1667, 0.1667, 0.124], ["N", 0.3333, 0.5, 0.124], ["N", 0.5, 0.8333, 0.124], ["N", 0.5, 0.3333, 0.124], ["N", 0.6667, 0.6667, 0.124], ["N", 0.8333, 1.0, 0.124], ["N", 0.6667, 0.1667, 0.124], ["N", 0.8333, 0.5, 0.124], ["N", 0.0, 0.8333, 0.124], ["N", 1.0, 0.3333, 0.124], ["Ga", 0.1667, 0.6667, 0.1656], ["Ga", 0.3333, 1.0, 0.1656], ["Ga", 0.1667, 0.1667, 0.1656], ["Ga", 0.3333, 0.5, 0.1656], ["Ga", 0.5, 0.8333, 0.1656], ["Ga", 0.5, 0.3333, 0.1656], ["Ga", 0.6667, 0.6667, 0.1656], ["Ga", 0.8333, 1.0, 0.1656], ["Ga", 0.6667, 0.1667, 0.1656], ["Ga", 0.8333, 0.5, 0.1656], ["Ga", 0.0, 0.8333, 0.1656], ["Ga", 1.0, 0.3333, 0.1656], ["N", 0.0, 0.5, 0.1792], ["N", 0.1667, 0.8333, 0.1792], ["N", 0.0, 0.0, 0.1792], ["N", 0.1667, 0.3333, 0.1792], ["N", 0.3333, 0.6667, 0.1792], ["N", 0.3333, 0.1667, 0.1792], ["N", 0.5, 0.5, 0.1792], ["N", 0.6667, 0.8333, 0.1792], ["N", 0.5, 0.0, 0.1792], ["N", 0.6667, 0.3333, 0.1792], ["N", 0.8333, 0.6667, 0.1792], ["N", 0.8333, 0.1667, 0.1792], ["Ga", 0.0, 0.5, 0.2208], ["Ga", 0.1667, 0.8333, 0.2208], ["Ga", 0.0, 0.0, 0.2208], ["Ga", 0.1667, 0.3333, 0.2208], ["Ga", 0.3333, 0.6667, 0.2208], ["Ga", 0.3333, 0.1667, 0.2208], ["Ga", 0.5, 0.5, 0.2208], ["Ga", 0.6667, 0.8333, 0.2208], ["Ga", 0.5, 0.0, 0.2208], ["Ga", 0.6667, 0.3333, 0.2208], ["Ga", 0.8333, 0.6667, 0.2208], ["Ga", 0.8333, 0.1667, 0.2208], ["N", 0.1667, 0.6667, 0.2344], ["N", 0.3333, 1.0, 0.2344], ["N", 0.1667, 0.1667, 0.2344], ["N", 0.3333, 0.5, 0.2344], ["N", 0.5, 0.8333, 0.2344], ["N", 0.5, 0.3333, 0.2344], ["N", 0.6667, 0.6667, 0.2344], ["N", 0.8333, 1.0, 0.2344], ["N", 0.6667, 0.1667, 0.2344], ["N", 0.8333, 0.5, 0.2344], ["N", 0.0, 0.8333, 0.2344], ["N", 1.0, 0.3333, 0.2344], ["H", 0.3333, 1.0, 0.2561], ["H", 0.1667, 0.1667, 0.2561], ["H", 0.3333, 0.5, 0.2561], ["H", 0.5, 0.8333, 0.2561], ["H", 0.6667, 0.6667, 0.2561], ["H", 0.6667, 0.1667, 0.2561], ["H", 0.8333, 0.5, 0.2561], ["H", 0.0, 0.8333, 0.2561], ["H", 1.0, 0.3333, 0.2561], ["Ge", 0.2956, 0.8013, 0.6503], ["O", 0.4442, 0.5675, 0.8093], ["Ge", 0.1606, 0.164, 0.9495], ["O", 0.9193, 0.0444, 0.8077], ["Ge", 0.7766, 0.8236, 0.6567], ["O", 0.2646, 0.5666, 0.8535], ["O", 0.6618, 0.7134, 0.6828], ["Al", 0.8784, 0.8725, 0.8027], ["O", 0.8468, 0.4867, 0.9206], ["O", 0.4487, 0.0392, 0.8159], ["O", 0.4513, 0.5301, 0.6374], ["O", 0.6992, 0.291, 0.7322], ["Ge", 0.7526, 0.9617, 0.8787], ["Ge", 0.999, 0.6361, 0.9434], ["Ge", 0.5252, 0.6942, 0.7837], ["Ge", 0.7514, 0.1369, 0.9287], ["Ge", 0.2221, 0.1922, 0.6482], ["O", 0.8876, 0.5434, 0.8034], ["Ge", 0.1062, 0.5148, 0.7605], ["O", 0.4047, 0.1964, 0.7238], ["O", 0.2682, 0.7553, 0.6865], ["O", 0.4684, 0.645, 0.9079], ["O", 0.7842, 0.1349, 0.964], ["O", 0.1825, 0.5372, 0.7937], ["O", 0.1415, 0.2109, 0.9153], ["O", 0.1862, 0.4987, 0.9122], ["O", 0.149, 0.8151, 0.6367], ["O", 0.6273, 0.534, 0.8477], ["O", 0.4704, 0.8136, 0.7927], ["O", 0.8308, 0.5932, 0.6772], ["O", 0.0138, 0.0185, 0.9623], ["O", 0.1712, 0.7897, 0.9607], ["Ge", 0.965, 0.9248, 0.7154], ["O", 0.7709, 0.6005, 0.738], ["Ge", 0.8375, 0.1321, 0.8192], ["O", 0.9649, 0.5123, 0.7118], ["O", 0.8679, 0.176, 0.6372], ["O", 0.8189, 0.676, 0.8885], ["Ge", 0.6672, 0.3616, 0.9279], ["O", 0.9724, 0.8256, 0.7794], ["Al", 0.7162, 0.7161, 0.7486], ["O", 0.9314, 0.5038, 0.8608], ["O", 0.2434, 0.916, 0.8611], ["Ge", 0.3456, 0.8403, 0.9468], ["O", 0.8903, 0.25, 0.6939], ["O", 0.3165, 0.188, 0.9622], ["O", 0.8169, 0.8811, 0.7337], ["O", 0.2366, 0.564, 0.7342], ["O", 0.1759, 0.7829, 0.8086], ["O", 0.8919, 0.6769, 0.9622], ["Ge", 0.0672, 0.3815, 0.9349], ["Ge", 0.532, 0.9875, 0.7861], ["O", 0.1223, 0.4624, 0.6727], ["Ge", 0.2583, 0.1427, 0.7045], ["O", 0.5626, 0.3834, 0.9028], ["O", 0.2087, 0.0243, 0.6749], ["O", 0.251, 0.27, 0.6821], ["Al", 0.5318, 0.2051, 0.7468], ["Ge", 0.752, 0.707, 0.8584], ["O", 0.1583, 0.9833, 0.9097], ["O", 0.7138, 0.2941, 0.6641], ["O", 0.9202, 0.2628, 0.9163], ["O", 0.5331, 0.6503, 0.7487], ["Ge", 0.6969, 0.4402, 0.6621], ["Al", 0.9067, 0.5856, 0.8885], ["O", 0.442, 0.9452, 0.6373], ["O", 0.3702, 0.2153, 0.6313], ["O", 0.6767, 0.9816, 0.9094], ["Ge", 0.866, 0.4213, 0.8292], ["O", 0.2193, 0.0646, 0.8115], ["Ge", 0.2702, 0.5017, 0.8206], ["O", 0.66, 0.7983, 0.8623], ["Ge", 0.8917, 0.6214, 0.7126], ["Al", 0.2673, 0.4912, 0.6503], ["O", 0.7111, 0.7659, 0.7866], ["Ge", 0.506, 0.4083, 0.8703], ["Ge", 0.258, 0.9405, 0.8256], ["O", 0.6388, 0.1976, 0.9191], ["O", 0.0634, 0.6477, 0.7583], ["Ge", 0.0179, 0.7034, 0.7891], ["O", 0.4842, 0.0309, 0.7554], ["O", 0.9677, 0.3455, 0.7533], ["O", 0.6454, 0.3792, 0.9634], ["O", 0.3485, 0.3991, 0.8748], ["O", 0.6841, 0.3051, 0.8349], ["O", 0.9374, 0.3155, 0.8203], ["O", 0.8838, 0.7921, 0.8341], ["Ge", 0.5163, 0.5557, 0.6733], ["O", 0.064, 0.6986, 0.9081], ["O", 0.4718, 0.9881, 0.9631], ["Ge", 0.2387, 0.2036, 0.8328], ["O", 0.0781, 0.0384, 0.6321], ["O", 0.3688, 0.564, 0.6841], ["O", 0.9459, 0.4597, 0.6351], ["O", 0.6773, 0.4765, 0.6263], ["O", 0.2916, 0.6515, 0.6332], ["O", 0.4655, 0.5071, 0.9605], ["Ge", 0.4988, 0.6603, 0.9437], ["Ge", 0.5341, 0.2354, 0.8149], ["O", 0.8998, 0.9624, 0.8925], ["O", 0.6434, 0.8024, 0.9591], ["O", 0.3449, 0.858, 0.9112], ["O", 0.7039, 0.1045, 0.7948], ["O", 0.0265, 0.4968, 0.9593], ["O", 0.1351, 0.3146, 0.9624], ["O", 0.5483, 0.421, 0.6811], ["O", 0.1155, 0.1271, 0.8587], ["O", 0.427, 0.2624, 0.8419], ["O", 0.7707, 0.0875, 0.8541], ["Al", 0.3172, 0.5339, 0.887], ["O", 0.5291, 0.2808, 0.7808], ["Ge", 0.079, 0.0633, 0.8928], ["Ge", 0.8644, 0.332, 0.7231], ["Ge", 0.2204, 0.5845, 0.6986], ["O", 0.68, 0.8659, 0.635], ["O", 0.1093, 0.0782, 0.7264], ["O", 0.3564, 0.6908, 0.9601], ["Ge", 0.8864, 0.3129, 0.6586], ["Al", 0.2075, 0.8681, 0.896], ["O", 0.0195, 0.8, 0.7095], ["Al", 0.0568, 0.8955, 0.6551], ["O", 0.1848, 0.3256, 0.6325], ["O", 0.2112, 0.3218, 0.8152], ["O", 0.8818, 0.7741, 0.6359], ["O", 0.93, 0.9327, 0.6774]]}, "structure_after_r2scan": {"lattice_angstrom": [[9.567, 5.524, 0.0], [-9.567, 5.524, 0.0], [0.0, 0.0, 47.046]], "sites_fractional": [["Ga", 0.996, 0.4923, 0.5976], ["Ga", 0.1634, 0.8304, 0.5956], ["Ga", 0.0078, 0.0035, 0.5949], ["Ga", 0.1675, 0.3309, 0.5936], ["Ga", 0.3338, 0.6656, 0.5941], ["Ga", 0.3391, 0.1705, 0.5937], ["Ga", 0.5036, 0.4972, 0.5998], ["Ga", 0.6678, 0.8359, 0.5958], ["Ga", 0.4949, 0.9963, 0.599], ["Ga", 0.6687, 0.3467, 0.5955], ["Ga", 0.8312, 0.6671, 0.5996], ["Ga", 0.8356, 0.1659, 0.5975], ["N", 0.1633, 0.6633, 0.5831], ["N", 0.3314, 0.9975, 0.583], ["N", 0.1703, 0.168, 0.5806], ["N", 0.3369, 0.5001, 0.5828], ["N", 0.5009, 0.8351, 0.5827], ["N", 0.5016, 0.3374, 0.5807], ["N", 0.6666, 0.6668, 0.5844], ["N", 0.8377, 0.0012, 0.583], ["N", 0.6642, 0.169, 0.5859], ["N", 0.8405, 0.5075, 0.5825], ["N", 0.999, 0.8315, 0.5829], ["N", 0.0005, 0.3311, 0.5821], ["Ga", 0.1651, 0.6656, 0.5414], ["Ga", 0.3333, 0.9995, 0.5414], ["Ga", 0.1671, 0.1669, 0.5401], ["Ga", 0.3349, 0.4999, 0.5413], ["Ga", 0.5005, 0.8342, 0.5412], ["Ga", 0.5004, 0.3349, 0.5404], ["Ga", 0.6667, 0.6657, 0.5423], ["Ga", 0.8342, 0.0005, 0.5414], ["Ga", 0.6659, 0.1669, 0.5426], ["Ga", 0.8351, 0.5022, 0.5414], ["Ga", 0.9992, 0.8322, 0.5414], ["Ga", 0.9998, 0.3334, 0.5411], ["N", 0.0, 0.5, 0.5276], ["N", 0.1667, 0.8333, 0.5276], ["N", 0.0, 0.0, 0.5276], ["N", 0.1667, 0.3333, 0.5276], ["N", 0.3333, 0.6667, 0.5276], ["N", 0.3333, 0.1667, 0.5276], ["N", 0.5, 0.5, 0.5276], ["N", 0.6667, 0.8333, 0.5276], ["N", 0.5, 0.0, 0.5276], ["N", 0.6667, 0.3333, 0.5276], ["N", 0.8333, 0.6667, 0.5276], ["N", 0.8333, 0.1667, 0.5276], ["Ga", 0.0, 0.5, 0.486], ["Ga", 0.1667, 0.8333, 0.486], ["Ga", 0.0, 0.0, 0.486], ["Ga", 0.1667, 0.3333, 0.486], ["Ga", 0.3333, 0.6667, 0.486], ["Ga", 0.3333, 0.1667, 0.486], ["Ga", 0.5, 0.5, 0.486], ["Ga", 0.6667, 0.8333, 0.486], ["Ga", 0.5, 0.0, 0.486], ["Ga", 0.6667, 0.3333, 0.486], ["Ga", 0.8333, 0.6667, 0.486], ["Ga", 0.8333, 0.1667, 0.486], ["N", 0.1667, 0.6667, 0.4724], ["N", 0.3333, 1.0, 0.4724], ["N", 0.1667, 0.1667, 0.4724], ["N", 0.3333, 0.5, 0.4724], ["N", 0.5, 0.8333, 0.4724], ["N", 0.5, 0.3333, 0.4724], ["N", 0.6667, 0.6667, 0.4724], ["N", 0.8333, 1.0, 0.4724], ["N", 0.6667, 0.1667, 0.4724], ["N", 0.8333, 0.5, 0.4724], ["N", 0.0, 0.8333, 0.4724], ["N", 1.0, 0.3333, 0.4724], ["Ga", 0.1667, 0.6667, 0.4308], ["Ga", 0.3333, 1.0, 0.4308], ["Ga", 0.1667, 0.1667, 0.4308], ["Ga", 0.3333, 0.5, 0.4308], ["Ga", 0.5, 0.8333, 0.4308], ["Ga", 0.5, 0.3333, 0.4308], ["Ga", 0.6667, 0.6667, 0.4308], ["Ga", 0.8333, 1.0, 0.4308], ["Ga", 0.6667, 0.1667, 0.4308], ["Ga", 0.8333, 0.5, 0.4308], ["Ga", 0.0, 0.8333, 0.4308], ["Ga", 1.0, 0.3333, 0.4308], ["N", 0.0, 0.5, 0.4172], ["N", 0.1667, 0.8333, 0.4172], ["N", 0.0, 0.0, 0.4172], ["N", 0.1667, 0.3333, 0.4172], ["N", 0.3333, 0.6667, 0.4172], ["N", 0.3333, 0.1667, 0.4172], ["N", 0.5, 0.5, 0.4172], ["N", 0.6667, 0.8333, 0.4172], ["N", 0.5, 0.0, 0.4172], ["N", 0.6667, 0.3333, 0.4172], ["N", 0.8333, 0.6667, 0.4172], ["N", 0.8333, 0.1667, 0.4172], ["Ga", 0.0, 0.5, 0.3756], ["Ga", 0.1667, 0.8333, 0.3756], ["Ga", 0.0, 0.0, 0.3756], ["Ga", 0.1667, 0.3333, 0.3756], ["Ga", 0.3333, 0.6667, 0.3756], ["Ga", 0.3333, 0.1667, 0.3756], ["Ga", 0.5, 0.5, 0.3756], ["Ga", 0.6667, 0.8333, 0.3756], ["Ga", 0.5, 0.0, 0.3756], ["Ga", 0.6667, 0.3333, 0.3756], ["Ga", 0.8333, 0.6667, 0.3756], ["Ga", 0.8333, 0.1667, 0.3756], ["N", 0.1667, 0.6667, 0.362], ["N", 0.3333, 1.0, 0.362], ["N", 0.1667, 0.1667, 0.362], ["N", 0.3333, 0.5, 0.362], ["N", 0.5, 0.8333, 0.362], ["N", 0.5, 0.3333, 0.362], ["N", 0.6667, 0.6667, 0.362], ["N", 0.8333, 1.0, 0.362], ["N", 0.6667, 0.1667, 0.362], ["N", 0.8333, 0.5, 0.362], ["N", 0.0, 0.8333, 0.362], ["N", 1.0, 0.3333, 0.362], ["H", 0.3333, 1.0, 0.3403], ["H", 0.1667, 0.1667, 0.3403], ["H", 0.3333, 0.5, 0.3403], ["H", 0.5, 0.8333, 0.3403], ["H", 0.6667, 0.6667, 0.3403], ["H", 0.6667, 0.1667, 0.3403], ["H", 0.8333, 0.5, 0.3403], ["H", 0.0, 0.8333, 0.3403], ["H", 1.0, 0.3333, 0.3403], ["Ga", 0.0008, 0.495, 0.0008], ["Ga", 0.1647, 0.8308, 0.0003], ["Ga", 0.9987, 0.9994, 0.0004], ["Ga", 0.164, 0.3338, 0.0026], ["Ga", 0.3362, 0.6672, 0.0011], ["Ga", 0.3324, 0.1681, 0.0006], ["Ga", 0.4998, 0.4971, 0.9981], ["Ga", 0.6649, 0.828, 0.9978], ["Ga", 0.4991, 0.9993, 0.0013], ["Ga", 0.6637, 0.3338, 0.9994], ["Ga", 0.8382, 0.6643, 0.999], ["Ga", 0.8255, 0.1597, 0.0008], ["N", 0.1666, 0.6637, 0.0136], ["N", 0.3294, 0.9986, 0.0135], ["N", 0.1648, 0.1678, 0.0147], ["N", 0.3327, 0.5, 0.0137], ["N", 0.5018, 0.8326, 0.0141], ["N", 0.4985, 0.3337, 0.0139], ["N", 0.6699, 0.663, 0.0123], ["N", 0.8289, 0.9945, 0.0131], ["N", 0.6626, 0.1676, 0.0139], ["N", 0.8356, 0.4969, 0.0132], ["N", 0.0014, 0.8337, 0.0136], ["N", 0.9946, 0.3285, 0.014], ["Ga", 0.1669, 0.6664, 0.0553], ["Ga", 0.3326, 0.0, 0.0551], ["Ga", 0.1665, 0.1665, 0.0556], ["Ga", 0.3341, 0.5003, 0.0552], ["Ga", 0.5012, 0.8335, 0.0552], ["Ga", 0.4999, 0.3339, 0.055], ["Ga", 0.6673, 0.6662, 0.0541], ["Ga", 0.8322, 0.9985, 0.0547], ["Ga", 0.6659, 0.1674, 0.0552], ["Ga", 0.8333, 0.4997, 0.0549], ["Ga", 0.0001, 0.8334, 0.055], ["Ga", 0.999, 0.3327, 0.0556], ["N", 0.0, 0.5, 0.0688], ["N", 0.1667, 0.8333, 0.0688], ["N", 0.0, 0.0, 0.0688], ["N", 0.1667, 0.3333, 0.0688], ["N", 0.3333, 0.6667, 0.0688], ["N", 0.3333, 0.1667, 0.0688], ["N", 0.5, 0.5, 0.0688], ["N", 0.6667, 0.8333, 0.0688], ["N", 0.5, 0.0, 0.0688], ["N", 0.6667, 0.3333, 0.0688], ["N", 0.8333, 0.6667, 0.0688], ["N", 0.8333, 0.1667, 0.0688], ["Ga", 0.0, 0.5, 0.1104], ["Ga", 0.1667, 0.8333, 0.1104], ["Ga", 0.0, 0.0, 0.1104], ["Ga", 0.1667, 0.3333, 0.1104], ["Ga", 0.3333, 0.6667, 0.1104], ["Ga", 0.3333, 0.1667, 0.1104], ["Ga", 0.5, 0.5, 0.1104], ["Ga", 0.6667, 0.8333, 0.1104], ["Ga", 0.5, 0.0, 0.1104], ["Ga", 0.6667, 0.3333, 0.1104], ["Ga", 0.8333, 0.6667, 0.1104], ["Ga", 0.8333, 0.1667, 0.1104], ["N", 0.1667, 0.6667, 0.124], ["N", 0.3333, 1.0, 0.124], ["N", 0.1667, 0.1667, 0.124], ["N", 0.3333, 0.5, 0.124], ["N", 0.5, 0.8333, 0.124], ["N", 0.5, 0.3333, 0.124], ["N", 0.6667, 0.6667, 0.124], ["N", 0.8333, 1.0, 0.124], ["N", 0.6667, 0.1667, 0.124], ["N", 0.8333, 0.5, 0.124], ["N", 0.0, 0.8333, 0.124], ["N", 1.0, 0.3333, 0.124], ["Ga", 0.1667, 0.6667, 0.1656], ["Ga", 0.3333, 1.0, 0.1656], ["Ga", 0.1667, 0.1667, 0.1656], ["Ga", 0.3333, 0.5, 0.1656], ["Ga", 0.5, 0.8333, 0.1656], ["Ga", 0.5, 0.3333, 0.1656], ["Ga", 0.6667, 0.6667, 0.1656], ["Ga", 0.8333, 1.0, 0.1656], ["Ga", 0.6667, 0.1667, 0.1656], ["Ga", 0.8333, 0.5, 0.1656], ["Ga", 0.0, 0.8333, 0.1656], ["Ga", 1.0, 0.3333, 0.1656], ["N", 0.0, 0.5, 0.1792], ["N", 0.1667, 0.8333, 0.1792], ["N", 0.0, 0.0, 0.1792], ["N", 0.1667, 0.3333, 0.1792], ["N", 0.3333, 0.6667, 0.1792], ["N", 0.3333, 0.1667, 0.1792], ["N", 0.5, 0.5, 0.1792], ["N", 0.6667, 0.8333, 0.1792], ["N", 0.5, 0.0, 0.1792], ["N", 0.6667, 0.3333, 0.1792], ["N", 0.8333, 0.6667, 0.1792], ["N", 0.8333, 0.1667, 0.1792], ["Ga", 0.0, 0.5, 0.2208], ["Ga", 0.1667, 0.8333, 0.2208], ["Ga", 0.0, 0.0, 0.2208], ["Ga", 0.1667, 0.3333, 0.2208], ["Ga", 0.3333, 0.6667, 0.2208], ["Ga", 0.3333, 0.1667, 0.2208], ["Ga", 0.5, 0.5, 0.2208], ["Ga", 0.6667, 0.8333, 0.2208], ["Ga", 0.5, 0.0, 0.2208], ["Ga", 0.6667, 0.3333, 0.2208], ["Ga", 0.8333, 0.6667, 0.2208], ["Ga", 0.8333, 0.1667, 0.2208], ["N", 0.1667, 0.6667, 0.2344], ["N", 0.3333, 1.0, 0.2344], ["N", 0.1667, 0.1667, 0.2344], ["N", 0.3333, 0.5, 0.2344], ["N", 0.5, 0.8333, 0.2344], ["N", 0.5, 0.3333, 0.2344], ["N", 0.6667, 0.6667, 0.2344], ["N", 0.8333, 1.0, 0.2344], ["N", 0.6667, 0.1667, 0.2344], ["N", 0.8333, 0.5, 0.2344], ["N", 0.0, 0.8333, 0.2344], ["N", 1.0, 0.3333, 0.2344], ["H", 0.3333, 1.0, 0.2561], ["H", 0.1667, 0.1667, 0.2561], ["H", 0.3333, 0.5, 0.2561], ["H", 0.5, 0.8333, 0.2561], ["H", 0.6667, 0.6667, 0.2561], ["H", 0.6667, 0.1667, 0.2561], ["H", 0.8333, 0.5, 0.2561], ["H", 0.0, 0.8333, 0.2561], ["H", 1.0, 0.3333, 0.2561], ["Ge", 0.3027, 0.8006, 0.6505], ["O", 0.4467, 0.5674, 0.8073], ["Ge", 0.165, 0.169, 0.9497], ["O", 0.923, 0.0466, 0.8069], ["Ge", 0.7807, 0.832, 0.6562], ["O", 0.2757, 0.5731, 0.853], ["O", 0.6795, 0.7079, 0.6822], ["Al", 0.8836, 0.8753, 0.8019], ["O", 0.8522, 0.4897, 0.9199], ["O", 0.4543, 0.0426, 0.8151], ["O", 0.4519, 0.5266, 0.6377], ["O", 0.7061, 0.3042, 0.7299], ["Ge", 0.762, 0.9657, 0.879], ["Ge", 0.0046, 0.6396, 0.943], ["Ge", 0.5303, 0.6959, 0.7822], ["Ge", 0.7613, 0.1446, 0.9279], ["Ge", 0.2204, 0.1877, 0.6487], ["O", 0.8943, 0.544, 0.8014], ["Ge", 0.1159, 0.5243, 0.7601], ["O", 0.409, 0.1975, 0.724], ["O", 0.2883, 0.767, 0.6871], ["O", 0.4748, 0.6453, 0.9076], ["O", 0.8041, 0.1619, 0.9631], ["O", 0.182, 0.537, 0.7942], ["O", 0.1514, 0.2141, 0.9149], ["O", 0.1923, 0.501, 0.9117], ["O", 0.1522, 0.8101, 0.6375], ["O", 0.6312, 0.5401, 0.8467], ["O", 0.4771, 0.8166, 0.7912], ["O", 0.8235, 0.5539, 0.6737], ["O", 0.0171, 0.0225, 0.9619], ["O", 0.1755, 0.7919, 0.9603], ["Ge", 0.9594, 0.9343, 0.7115], ["O", 0.7845, 0.6157, 0.7345], ["Ge", 0.8442, 0.1353, 0.8194], ["O", 0.9781, 0.5303, 0.7125], ["O", 0.8556, 0.158, 0.6358], ["O", 0.8251, 0.6774, 0.8876], ["Ge", 0.6728, 0.3643, 0.9273], ["O", 0.9769, 0.8282, 0.7785], ["Al", 0.7241, 0.7226, 0.7475], ["O", 0.9417, 0.5135, 0.8593], ["O", 0.2586, 0.9247, 0.861], ["Ge", 0.3503, 0.8411, 0.9467], ["O", 0.8807, 0.2583, 0.6916], ["O", 0.3198, 0.1897, 0.9622], ["O", 0.8207, 0.888, 0.7328], ["O", 0.254, 0.5774, 0.7356], ["O", 0.1789, 0.7872, 0.8093], ["O", 0.8957, 0.6773, 0.9619], ["Ge", 0.0716, 0.385, 0.9344], ["Ge", 0.539, 0.9913, 0.7856], ["O", 0.1371, 0.4726, 0.6757], ["Ge", 0.2628, 0.1442, 0.7048], ["O", 0.5696, 0.3874, 0.9019], ["O", 0.2138, 0.0287, 0.6746], ["O", 0.2494, 0.2688, 0.6826], ["Al", 0.5418, 0.2112, 0.7461], ["Ge", 0.7592, 0.7114, 0.8578], ["O", 0.1656, 0.9837, 0.9094], ["O", 0.6859, 0.2654, 0.6554], ["O", 0.9293, 0.2667, 0.9144], ["O", 0.541, 0.6532, 0.7472], ["Ge", 0.6739, 0.4142, 0.6599], ["Al", 0.9142, 0.5883, 0.888], ["O", 0.4454, 0.945, 0.6366], ["O", 0.371, 0.2196, 0.6312], ["O", 0.6863, 0.9858, 0.9098], ["Ge", 0.8739, 0.4264, 0.8283], ["O", 0.2279, 0.0717, 0.8112], ["Ge", 0.2756, 0.505, 0.8201], ["O", 0.6684, 0.8036, 0.8621], ["Ge", 0.8884, 0.621, 0.7071], ["Al", 0.2696, 0.4887, 0.6518], ["O", 0.7166, 0.7685, 0.7855], ["Ge", 0.5135, 0.4135, 0.8695], ["Ge", 0.2643, 0.9465, 0.8255], ["O", 0.6468, 0.202, 0.9177], ["O", 0.0824, 0.663, 0.7583], ["Ge", 0.0247, 0.7086, 0.7886], ["O", 0.4986, 0.0382, 0.7544], ["O", 0.9789, 0.3557, 0.751], ["O", 0.6485, 0.3783, 0.9627], ["O", 0.3539, 0.4008, 0.8737], ["O", 0.692, 0.312, 0.8346], ["O", 0.9433, 0.3186, 0.8198], ["O", 0.8897, 0.7946, 0.8331], ["Ge", 0.5256, 0.5574, 0.6727], ["O", 0.0705, 0.7011, 0.9076], ["O", 0.4787, 0.9883, 0.9628], ["Ge", 0.247, 0.2092, 0.8332], ["O", 0.0823, 0.0303, 0.6322], ["O", 0.3854, 0.5727, 0.6848], ["O", 0.9508, 0.4478, 0.6352], ["O", 0.667, 0.4707, 0.6251], ["O", 0.2945, 0.6487, 0.6336], ["O", 0.4704, 0.5085, 0.9603], ["Ge", 0.5024, 0.6614, 0.9437], ["Ge", 0.5425, 0.2391, 0.8144], ["O", 0.9083, 0.9645, 0.8926], ["O", 0.6457, 0.8051, 0.9591], ["O", 0.3515, 0.8579, 0.911], ["O", 0.7088, 0.1082, 0.7955], ["O", 0.0313, 0.4994, 0.9586], ["O", 0.1397, 0.3187, 0.962], ["O", 0.5409, 0.412, 0.681], ["O", 0.1226, 0.1242, 0.8585], ["O", 0.4356, 0.2672, 0.8414], ["O", 0.7829, 0.0933, 0.8545], ["Al", 0.3236, 0.5364, 0.8867], ["O", 0.5407, 0.2853, 0.7803], ["Ge", 0.0874, 0.0655, 0.893], ["Ge", 0.8742, 0.3485, 0.7217], ["Ge", 0.243, 0.5973, 0.6998], ["O", 0.6678, 0.851, 0.6347], ["O", 0.1111, 0.0672, 0.726], ["O", 0.3587, 0.6904, 0.9599], ["Ge", 0.8636, 0.2938, 0.6557], ["Al", 0.216, 0.8704, 0.8956], ["O", 0.998, 0.8014, 0.6963], ["Al", 0.06, 0.8865, 0.6569], ["O", 0.1828, 0.3231, 0.6334], ["O", 0.2147, 0.3243, 0.8155], ["O", 0.8844, 0.7742, 0.6374], ["O", 0.9222, 0.9651, 0.676]]}, "definitions": "The barrier for holes is the channel's valence edge less the insulator's, and that for electrons is the insulator's conduction edge less the channel's. By our own rule, the glass's valence edge passes over one filled level for every 20 anions, which in oxides usually puts it 0.2 to 0.7 eV under the highest, and with nitrogen can put it further. Its conduction edge passes over up to as many empty levels that are spread over fewer than ten atoms.", "run_times": ["r²SCAN and HSE06 on the channel's crystal (4 atoms): 11 s on 16 vCPUs (Intel Xeon).", "melt, quench and vibrations of the glass with PET-MAD, 6 runs (116 atoms): 2,200 to 2,791 s each on 4 vCPUs (AMD EPYC).", "r²SCAN relaxation of the glass in the DFT code, 6 runs (116 atoms): 243 to 450 s each on 16 vCPUs (Intel Xeon).", "levels of the glass in the DFT code, once with HSE06 and twice with dielectric-dependent PBE0, 6 runs (116 atoms): 543 to 1,738 s each on 16 vCPUs (Intel Xeon).", "melt and quench of the insulator on the channel with PET-MAD, 10 runs (293 atoms): 981 to 2,770 s each on 16 vCPUs (AMD EPYC, Intel Xeon).", "r²SCAN relaxation of the stack in the DFT code, 10 runs (383 atoms): 373 to 1,180 s each on 16 vCPUs (Intel Xeon)."]}